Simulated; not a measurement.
{"formula": "PbVO3Cl", "space_group": "Pnma", "property": "relaxed structure and ground state", "method": {"name": "LAK", "program": "VASP 6.6.1", "in_general": "The crystal is relaxed with density functional theory in VASP, a plane-wave PAW code, using LAK, a meta-GGA functional, with spin. DFT starts from a learned potential's guess (PET-MAD or PET-OMat) where that lies near the starting structure, and from the starting structure too where the guess goes far. A few collinear magnetic orders are tried wherever a moment survives, and the relaxation keeps the starting symmetry unless such an order lowers it. All this is at 0 K, for perfectly ordered crystals, without zero-point energy, spin–orbit coupling, a Hubbard U or long-range dispersion forces. VASP gives the energies, forces and stresses, and our own optimiser moves the atoms and the cell, with the stress corrected for the finite cutoff.", "caveats": ["Spin–orbit coupling, which is left out, may narrow this gap. In our tests on 186 insulators with lead, pooled over methods from PBE and r²SCAN to hybrids and G₀W₀, it took 0.3 eV off the gap in the median, and up to 1.4."]}, "values": {"volume_Å3_per_atom": 16.66, "density_g_per_cm3": 5.67, "formation_energy_eV_per_atom": -2.189, "band_gap_eV": 2.65, "least_direct_gap_eV": 2.76, "magnetic_order": "none"}, "structure": {"cell": {"a": 10.325, "b": 5.316, "c": 7.285}, "sites": [["Pb", "4c", 0.1688, 0.25, 0.1122], ["V", "4c", 0.0269, 0.25, 0.5699], ["O", "4c", 0.1358, 0.25, 0.7283], ["O", "8d", 0.0859, 0.0072, 0.3885], ["Cl", "4c", 0.3935, 0.25, 0.4464]], "relaxed_in": "LAK", "starting_structure": "a measured one from the Crystallography Open Database", "before_relaxation": {"space_group": "Pnma", "cell": {"a": 10.022, "b": 5.287, "c": 7.171}, "sites": [["Pb", "4c", 0.1701, 0.25, 0.1154], ["V", "4c", 0.0274, 0.25, 0.5681], ["O", "4c", 0.1401, 0.25, 0.7284], ["O", "8d", 0.0892, 0.0084, 0.3867], ["Cl", "4c", 0.3951, 0.25, 0.447]]}}, "measured": ["Measured at 153 K: a = 10.022 Å, b = 5.287 Å and c = 7.171 Å (Sahin and Emirdag-Eanes, Zeitschrift für Kristallographie - New Crystal Structures 222, 159, 2007; COD 8102966). The relaxed volume is 5.2% larger. In the measured cell, the relaxed fractional coordinates put every atom within 0.05 Å of its measured place."], "notes_on_the_results": {"notes": ["Relaxed PbVO₃Cl: space group Pnma, 24 atoms in the primitive cell, 16.66 Å³ per atom, 5.67 g/cm³", "Neighbours: Pb has 3 O (2 at 2.54 and 1 at 2.82 Å) and 4 Cl (1 at 2.87, 2 at 2.99 and 1 at 3.36 Å) [4 more O at 3.31 to 3.44 Å]. V has 5 O (1 at 1.61, 2 at 1.82 and 2 at 1.95 Å) [VO₅ square pyramid]. O1 has 1 V at 1.61 Å and 1 Pb at 2.82 Å (V–O–Pb 143°). O2 has 2 V at 1.82 and 1.95 Å (101° apart) and 1 Pb at 2.54 Å. Cl has 4 Pb (1 at 2.87, 2 at 2.99 and 1 at 3.36 Å). The shortest V–V distance is 2.90 Å and Pb–V 3.64 Å.", "The strongest bonds, judged by their lengths, form layers, and the shortest contact between those is Pb–O at 3.31 Å.", "DFT ends in this structure both from the starting structure and from a learned potential's guess.", "Formation energy: −2.189 eV per atom, from fcc Pb (space group Fm-3m), bcc V (space group Im-3m, antiferromagnetic in LAK, unlike the real metal), O₂ molecules and Cl₂ molecules.", "Magnetism: no moments survive from a start with parallel spins.", "Band gap (LAK): 2.65 eV, indirect, from the zone-boundary point k = (0, 0.5, 0.5) to the zone-boundary point k = (0.5, 0, 0.5). The least direct gap is 2.76 eV, at Γ. Spin–orbit coupling, which is left out, may narrow this gap. In our tests on 186 insulators with lead, pooled over methods from PBE and r²SCAN to hybrids and G₀W₀, it took 0.3 eV off the gap in the median, and up to 1.4. Here k is in the reciprocal axes of the conventional cell."]}, "run_times": {"this_calculation": ["The learned potential PET-OMat, first guess at the structure, which DFT may not use (24 atoms): 11 s on 4 vCPUs (AMD EPYC).", "VASP, LAK single point, 2 runs (24 atoms, spin-polarised, light settings): 18 min (12 k-points) and 20 min (18 k-points) on 4 vCPUs (AMD EPYC).", "The learned potential PET-OMat, finite-difference Hessian to precondition DFT's relaxation, 3 runs (24 atoms): 10 to 14 s each on 4 vCPUs (AMD EPYC), summing to 35 s.", "VASP, LAK relaxation, 3 runs (24 atoms): from 9.3 min to 18 min (both of those: 12 k-points, 6 steps) on 16 vCPUs, summing to 46 min.", "VASP, LAK single point with band energies (24 atoms, 36 k-points, bands at 101 k-points): 34 min on 16 vCPUs (AMD EPYC).", "Together these used 24 vCPU-hours."]}}